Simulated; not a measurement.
{"formula": "CaZrO3", "space_group": "Pbam", "property": "elastic stiffness", "method": {"name": "r²SCAN, from the stresses under strains of about 1% with the atoms relaxed, at 0 K", "program": "dft", "known_error": "In our tests of r²SCAN on semiconductors and insulators without moments, the bulk modulus was typically 6% from the measured one (167 crystals), and the shear modulus 4%, mostly too high (57)."}, "notes": ["The constants are the independent ones, in Voigt's notation, with x along a and y in the plane of a and b.", "The first three moduli are a polycrystal's, as Hill's means of Reuss's and Voigt's bounds, and they give the sound speeds and the Debye temperature. The hydrostatic bulk modulus is a single crystal's, in the limit of zero pressure. The minimum conductivity is Cahill's estimate of what vibrations alone would carry in the same solid fully disordered, at high temperature, and isn't the crystal's.", "An elastically stable crystal can still have unstable vibrations.", "The remaining notes are on the crystal's structure and ground state.", "The gap in r²SCAN is typically 20 to 30% too narrow, by our tests."], "structure": {"cell": {"a": 5.755, "b": 11.331, "c": 8.026}, "sites": [["Ca", "4g", 0.2116, 0.1371, 0], ["Ca", "4h", 0.2447, 0.112, 0.5], ["Zr", "8i", 0.2421, 0.3746, 0.2502], ["O", "4e", 0, 0, 0.3108], ["O", "4f", 0, 0.5, 0.32], ["O", "4g", 0.2315, 0.932, 0], ["O", "4h", 0.2461, 0.8166, 0.5], ["O", "8i", 0.0235, 0.7413, 0.1851]], "relaxed_in": "r²SCAN", "starting_structure": "a calculated one from the Materials Project"}, "values": {"bulk_modulus_GPa": 163, "shear_modulus_GPa": 90.0, "young_modulus_GPa": 228, "poisson_ratio": 0.27, "elastically_stable": true, "elastic_constants_GPa": {"C11": 283, "C12": 112, "C13": 75.0, "C22": 314, "C23": 103, "C33": 294, "C44": 76.6, "C55": 83.9, "C66": 92.4}, "density_g_per_cm3": 4.55, "hydrostatic_bulk_modulus_GPa": 162, "bulk_modulus_bounds_GPa": [162, 163], "shear_modulus_bounds_GPa": [89.3, 90.7], "universal_anisotropy_index": 0.08, "bulk_over_shear_modulus": 1.81, "young_moduli_along_x_y_z_GPa": [238, 250, 254], "linear_compressibilities_along_x_y_z_per_TPa": [2.3, 1.63, 2.24], "longitudinal_sound_speed_km_per_s": 7.88, "transverse_sound_speed_km_per_s": 4.45, "mean_sound_speed_km_per_s": 4.95, "debye_temperature_K": 625, "minimum_lattice_thermal_conductivity_W_per_m_K": 1.7}, "measured": ["Measured on CaZrO3 (Pnma): Young's modulus 180 GPa (ceramic).", "Measured on CaZrO3 (Pnma): bulk modulus 154 GPa (high-pressure diffraction).", "Measured on CaZrO3 (GdFeO3-type perovskite, Pnma): bulk modulus 154 GPa (isothermal, from high-pressure compression).", "Measured on CaZrO3 (perovskite type, Pnma): density 4.621 g/cm³ (X-ray cell volume)."], "ground_state": {"method": "r²SCAN", "program": "dft", "energy_above_hull_meV_per_atom": 27, "magnetic_order": "none"}, "notes_on_the_results": {"notes": ["The remaining notes are on the crystal's structure and ground state.", "The crystal's relaxation began in space group Pba2 with 40 atoms in the primitive cell, and ended within 0.03 Å of the higher symmetry of space group Pbam.", "The crystal lies 27 meV per atom above another structure of this formula, a measured one (COD 1532747) in space group Pnma."]}, "run_times": {"this_property": ["r²SCAN relaxation in a fixed cell for the elastic constants, 7 runs (40 atoms, 36 k-points): from 13 s (1 step) to 70 s (4 steps) on 16 vCPUs (Intel Xeon), summing to 5.5 min."]}}